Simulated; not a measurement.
{"formula": "C8H12N2O5", "space_group": "P-1", "property": "electric field gradients and quadrupole couplings", "method": {"name": "r²SCAN+rVV10", "program": "dft", "known_error": "In our tests on 74 crystals, 83 quadrupole couplings of various elements lay typically 10% from the measured ones, and within 25% four times in five, though small ones can be far off."}, "notes": ["The gradients are for atoms at rest. Vzz is the tensor's principal value of largest size. A coupling is the size of eQVzz/h, for the isotope's tabulated quadrupole moment Q (Stone, IAEA, INDC(NDS)-0833, 2021). A site's number counts its element's sites in the structure's order.", "Our tests had no ²H, and no ¹⁴N in a molecule. Where water or a CH₃, NH₃ or NH₄ group turns, a measured coupling is an average, and can be far smaller.", "The remaining notes are on the crystal's structure and ground state.", "In a crystal of molecules, the gap in r²SCAN+rVV10 was typically 35 to 45% narrower than by G₀W₀ in our tests."], "caution": "Some of these results are doubtful; see the notes after them.", "values": {"sites": {"C1": {"Vzz_1e21_V_per_m2": -1.08, "asymmetry": 0.72}, "C2": {"Vzz_1e21_V_per_m2": 2.44, "asymmetry": 0.47}, "C3": {"Vzz_1e21_V_per_m2": 2.61, "asymmetry": 0.26}, "C4": {"Vzz_1e21_V_per_m2": 5.15, "asymmetry": 0.08}, "C5": {"Vzz_1e21_V_per_m2": -3.71, "asymmetry": 0.94}, "C6": {"Vzz_1e21_V_per_m2": 2.43, "asymmetry": 0.85}, "C7": {"Vzz_1e21_V_per_m2": 3.5, "asymmetry": 0.98}, "C8": {"Vzz_1e21_V_per_m2": 5.44, "asymmetry": 0.11}, "H1": {"Vzz_1e21_V_per_m2": 2.76, "asymmetry": 0.01, "isotope": "2H", "quadrupole_coupling_size_MHz": 0.191, "highest_NQR_line_MHz": 0.144}, "H2": {"Vzz_1e21_V_per_m2": 2.7, "asymmetry": 0.03, "isotope": "2H", "quadrupole_coupling_size_MHz": 0.187, "highest_NQR_line_MHz": 0.141}, "H3": {"Vzz_1e21_V_per_m2": 2.74, "asymmetry": 0.09, "isotope": "2H", "quadrupole_coupling_size_MHz": 0.189, "highest_NQR_line_MHz": 0.146}, "H4": {"Vzz_1e21_V_per_m2": 3.05, "asymmetry": 0.22, "isotope": "2H", "quadrupole_coupling_size_MHz": 0.21, "highest_NQR_line_MHz": 0.169}, "H5": {"Vzz_1e21_V_per_m2": 2.45, "asymmetry": 0.03, "isotope": "2H", "quadrupole_coupling_size_MHz": 0.169, "highest_NQR_line_MHz": 0.128}, "H6": {"Vzz_1e21_V_per_m2": 2.81, "asymmetry": 0.08, "isotope": "2H", "quadrupole_coupling_size_MHz": 0.194, "highest_NQR_line_MHz": 0.149}, "H7": {"Vzz_1e21_V_per_m2": 2.75, "asymmetry": 0.09, "isotope": "2H", "quadrupole_coupling_size_MHz": 0.19, "highest_NQR_line_MHz": 0.146}, "H8": {"Vzz_1e21_V_per_m2": 2.8, "asymmetry": 0.09, "isotope": "2H", "quadrupole_coupling_size_MHz": 0.193, "highest_NQR_line_MHz": 0.149}, "H9": {"Vzz_1e21_V_per_m2": 2.54, "asymmetry": 0.04, "isotope": "2H", "quadrupole_coupling_size_MHz": 0.175, "highest_NQR_line_MHz": 0.133}, "H10": {"Vzz_1e21_V_per_m2": 2.71, "asymmetry": 0.1, "isotope": "2H", "quadrupole_coupling_size_MHz": 0.187, "highest_NQR_line_MHz": 0.145}, "H11": {"Vzz_1e21_V_per_m2": 2.68, "asymmetry": 0.09, "isotope": "2H", "quadrupole_coupling_size_MHz": 0.185, "highest_NQR_line_MHz": 0.143}, "H12": {"Vzz_1e21_V_per_m2": 2.88, "asymmetry": 0.23, "isotope": "2H", "quadrupole_coupling_size_MHz": 0.199, "highest_NQR_line_MHz": 0.161}, "O1": {"Vzz_1e21_V_per_m2": 15.2, "asymmetry": 0.37, "isotope": "17O", "quadrupole_coupling_size_MHz": 9.39, "highest_NQR_line_MHz": 2.75}, "O2": {"Vzz_1e21_V_per_m2": -14.9, "asymmetry": 0.06, "isotope": "17O", "quadrupole_coupling_size_MHz": 9.24, "highest_NQR_line_MHz": 2.77}, "O3": {"Vzz_1e21_V_per_m2": 11.7, "asymmetry": 0.93, "isotope": "17O", "quadrupole_coupling_size_MHz": 7.26, "highest_NQR_line_MHz": 1.94}, "O4": {"Vzz_1e21_V_per_m2": -15.0, "asymmetry": 0.07, "isotope": "17O", "quadrupole_coupling_size_MHz": 9.27, "highest_NQR_line_MHz": 2.78}, "O5": {"Vzz_1e21_V_per_m2": 15.5, "asymmetry": 0.34, "isotope": "17O", "quadrupole_coupling_size_MHz": 9.62, "highest_NQR_line_MHz": 2.82}, "N1": {"Vzz_1e21_V_per_m2": -9.45, "asymmetry": 0.31, "Vzz_axis": "at 85° to the line to its nearest atom, an H", "isotope": "14N", "quadrupole_coupling_size_MHz": 4.67, "highest_NQR_line_MHz": 3.86}, "N2": {"Vzz_1e21_V_per_m2": -9.17, "asymmetry": 0.34, "Vzz_axis": "at 81° to the line to its nearest atom, an H", "isotope": "14N", "quadrupole_coupling_size_MHz": 4.53, "highest_NQR_line_MHz": 3.79}}}, "structure": {"cell": {"a": 7.39, "b": 8.146, "c": 8.993, "alpha": 73.06, "beta": 67.17, "gamma": 71.1}, "sites": [["C", "2i", 0.0237, 0.3992, 0.2223], ["C", "2i", 0.1132, 0.7117, 0.7685], ["C", "2i", 0.1897, 0.1076, 0.0569], ["C", "2i", 0.2225, 0.1687, 0.6489], ["C", "2i", 0.2315, 0.1691, 0.3843], ["C", "2i", 0.234, 0.2831, 0.2163], ["C", "2i", 0.3075, 0.5953, 0.7975], ["C", "2i", 0.4064, 0.6338, 0.2935], ["H", "2i", 0.0413, 0.537, 0.6714], ["H", "2i", 0.0385, 0.5028, 0.1122], ["H", "2i", 0.0739, 0.1413, 0.7168], ["H", "2i", 0.0991, 0.8736, 0.9227], ["H", "2i", 0.1558, 0.7926, 0.6445], ["H", "2i", 0.2518, 0.2549, 0.7043], ["H", "2i", 0.2851, 0.5698, 0.3765], ["H", "2i", 0.3384, 0.0454, 0.6441], ["H", "2i", 0.336, 0.3688, 0.1829], ["H", "2i", 0.3924, 0.7535, 0.3315], ["H", "2i", 0.4063, 0.6619, 0.1676], ["H", "2i", 0.4594, 0.1108, 0.0655], ["O", "2i", 0.2291, 0.2637, 0.4845], ["O", "2i", 0.2319, 0.0139, 0.4233], ["O", "2i", 0.2639, 0.9914, 0.9704], ["O", "2i", 0.3659, 0.6046, 0.9023], ["O", "2i", 0.4034, 0.4839, 0.6928], ["N", "2i", 0.0124, 0.8232, 0.8908], ["N", "2i", 0.3094, 0.175, 0.0935]], "relaxed_in": "r²SCAN+rVV10", "starting_structure": "a measured one from the Crystallography Open Database"}, "ground_state": {"method": "r²SCAN+rVV10", "program": "dft", "energy_above_hull_meV_per_atom": 188, "magnetic_order": "none"}, "notes_on_the_results": {"notes": ["By Löwdin's projections, N1's p orbital along the axis of Vzz holds 1.67 electrons, and the two across it 1.23 each on average; N2's p orbital along the axis of Vzz holds 1.67 electrons, and the two across it 1.23 each on average. These counts move charge from anions to cations, so they compare only between sites with like neighbours, and to about 0.03 electron. In our tests such counts followed large changes of a gradient, but not always those of about 10%.", "Where the asymmetry is near 1, Vzz's sign and axis say little.", "The remaining notes are on the crystal's structure and ground state.", "Its volume ends 6% smaller than in the measured structure from which it began. The calculation leaves out thermal and zero-point expansion."]}, "run_times": {"this_property": ["r²SCAN+rVV10 single point with electric field gradients (54 atoms, 80 k-points): 21 s on 16 vCPUs (Intel Xeon).", "r²SCAN+rVV10 single point (54 atoms, 80 k-points): 34 s on 16 vCPUs (Intel Xeon).", "Together these used 15 vCPU-minutes."]}}